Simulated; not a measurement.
{"formula": "Ni3InN", "space_group": "Pm-3m", "property": "relaxed structure and formation energy", "method": {"name": "r²SCAN", "program": "dft", "known_error": "On compounds other than oxides and halides in our tests, it missed measured formation enthalpies by 0.06 eV per atom and volumes by 1.6% on average."}, "notes": ["A learned potential took the relaxation's first steps, and DFT finished it. No distortion of lower symmetry was looked for, except any that an order of spins or orbitals brings, so the crystal may be unstable against one.", "The hull is built from a list of measured and predicted phases of these elements, in the same method. Most of those were relaxed by a learned potential and then loosely by DFT, which in a few left the potential's cell as it was.", "In our tests the cohesive energies of 22 transition metals missed by 0.4 eV per atom on average, and a compound carries its elements' errors in proportion.", "The states at the Fermi level are averaged over about 0.1 eV.", "Our list of phases has no other structure of this formula, so none was compared."], "values": {"formation_energy_eV_per_atom": -0.138, "energy_above_hull_meV_per_atom": 0, "cohesive_energy_eV_per_atom": 4.37, "band_gap_eV": 0.0, "states_at_fermi_level_per_eV_per_atom": 0.3, "unenhanced_sommerfeld_coefficient_mJ_per_K2_per_mol_of_atoms": 0.71, "density_g_per_cm3": 8.96, "volume_Å3_per_atom": 11.3, "magnetic_order": "none", "dimensions_of_bonding": 3, "is_polar": false, "nearest_neighbours_Å": {"Ni–N": 1.92, "Ni–In": 2.71}, "neighbours": {"Ni": "2 N at 1.92 Å (180° apart), 8 Ni at 2.71 Å and 4 In at 2.71 Å", "In": "12 Ni at 2.71 Å [cuboctahedron]", "N": "6 Ni at 1.92 Å [NNi₆ octahedron]"}, "shortest_distances_of_other_pairs_Å": {"In–In": 3.84}, "lowest_mixture_of_other_formulas": [{"formula": "Ni6In2N", "space_group": "Fm-3m", "share_of_atoms": 0.9, "formation_energy_eV_per_atom": -0.111, "structure_is_from": "Alexandria"}, {"formula": "N2", "space_group": "Pa-3", "share_of_atoms": 0.1, "formation_energy_eV_per_atom": -0.016, "structure_is_from": "the Materials Project"}], "energy_above_that_mixture_meV_per_atom": -37}, "structure": {"cell": {"a": 3.837}, "sites": [["Ni", "3c", 0, 0.5, 0.5], ["In", "1a", 0, 0, 0], ["N", "1b", 0.5, 0.5, 0.5]], "relaxed_in": "r²SCAN", "before_relaxation": {"source": "a calculated one from the Materials Project", "space_group": "Pm-3m", "cell": {"a": 3.84}, "sites": [["Ni", "3c", 0, 0.5, 0.5], ["In", "1a", 0, 0, 0], ["N", "1b", 0.5, 0.5, 0.5]]}}, "notes_on_the_results": {"notes": ["The formation energy is relative to ferromagnetic fcc Ni, tetragonal In and N₂ molecules.", "The relaxed crystal is itself among the listed phases, one from the Materials Project, and the Materials Project or the COD lists a sample in its space group.", "No lower state came from starting with parallel spins.", "It has no gap, as the valence and conduction bands overlap, by at least 0.57 eV."]}, "run_times": {"relaxation_and_ground_state": ["r²SCAN single point, 5 runs (5 atoms): from 5 s (9×9×9 k-mesh, light settings) to 20 s (9×9×9 k-mesh, spin-polarised, light settings) on 4 vCPUs (Intel Xeon), summing to 52 s.", "r²SCAN relaxation (5 atoms, 686 k-points, 4 steps): 20 s on 4 vCPUs (Intel Xeon).", "r²SCAN single point with band energies, 4 runs (5 atoms, 864 k-points): from 8 s (bands at 25 k-points) to 22 s (bands at 450 k-points) on 4 vCPUs (Intel Xeon), summing to 51 s.", "Together these used 8.2 vCPU-minutes."]}}